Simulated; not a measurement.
{"formula": "Na4PaHf3S8", "space_group": "R-3m", "property": "band gap", "method": {"name": "HSE06, without phonons or spin–orbit coupling", "program": "dft", "known_error": "In our tests HSE06 left no gap in two magnets that are measured to have one of about 1 eV or more."}, "notes": ["The calculation keeps the crystal's symmetry, so it could miss a gap that needs orbitals or charges to order, or atoms to pair.", "The remaining notes are on the crystal's structure and ground state.", "Few compounds of Pa have been made, so a missing competing phase is likelier than usual.", "A partly filled 5f shell has several states in r²SCAN, and a calculation can end in one that is up to 0.1 eV per atom above the lowest, with another gap and another ranking of the magnetic orders. In our tests, r²SCAN's volumes for metals with moments on uranium, plutonium or americium ran from 6% too small to 15% too large.", "The ground state's moments on protactinium are the spins alone, without the orbital moments that spin–orbit coupling brings. The real moments on protactinium, and their order, may be quite different, and in many such metals they vanish.", "DFT can miss strong correlation in the 5f bands of protactinium, so the real states at the Fermi level may be quite different.", "r²SCAN can give a metal moments that are too large, or that the real one lacks, and can choose the wrong order."], "structure": {"cell": {"a": 7.403, "c": 20.393}, "sites": [["Na", "3a", 0, 0, 0], ["Na", "9e", 0.5, 0, 0], ["Pa", "3b", 0, 0, 0.5], ["Hf", "9d", 0.5, 0, 0.5], ["S", "6c", 0, 0, 0.2396], ["S", "18h", 0.1595, 0.8405, 0.0903]], "relaxed_in": "r²SCAN", "starting_structure": "a calculated one from the Alexandria database"}, "values": {"band_gap_eV": 0.0, "sizes_of_the_largest_moments_within_atomic_spheres_μB": {"Pa": 0.73}}, "ground_state": {"method": "r²SCAN", "program": "dft", "energy_above_hull_meV_per_atom": 53, "band_gap_eV": 0.0, "band_gap_with_spin_orbit_eV": 0.0, "magnetic_order": "antiferromagnetic"}, "run_times": {"this_property": ["HSE06 single point with band energies, 4 runs (32 atoms, 25 k-points, bands at 7 k-points, spin-polarised): 24 to 66 min each on 32 vCPUs (Intel Xeon), summing to 3.0 h.", "PBEsol+U single point, 7 runs (32 atoms, 4 k-points, spin-polarised): 20 s to 1.9 min each on 4 vCPUs (Intel Xeon), summing to 8.2 min.", "PBEsol+U search for the lowest filling of the orbitals (32 atoms, 4 k-points, spin-polarised, light settings): 3.5 min on 4 vCPUs (Intel Xeon).", "Together these used 95 vCPU-hours."]}}